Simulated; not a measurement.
{"formula": "Li3MnRhO6", "space_group": "C2", "property": "Bader charges", "method": {"name": "r²SCAN+U (U = 1.7 eV on Mn), with Bader's analysis of the density", "program": "our DFT code", "known_error": "In our tests on over 100 crystals, our DFT code's and VASP's mean charges of an element differed by 0.01 e in the median, and by about 0.3 e at most, in perchlorates, where our DFT code's match a calculation with all the electrons."}, "notes": ["Sites are numbered by element in the order of the structure's list, and are given only where an element's atoms differ by 0.05 e or more.", "A Bader charge is not an oxidation state: in a salt it's usually smaller, and in an alloy it also counts how the atoms share the space.", "Our own script averages the atoms' charges, and gives any maximum of the density on a bond between two like atoms of a non-metal or metalloid to those atoms.", "The remaining notes are on the crystal's structure and ground state.", "r²SCAN+U can choose the wrong magnetic order, or give one to a crystal that really has none."], "caution": "The crystal's structure or ground state is in some doubt; see the notes after the results.", "structure": {"cell": {"a": 4.911, "b": 8.862, "c": 5.001, "beta": 106.57}, "sites": [["Li", "2a", 0, 0, 0], ["Li", "2a", 0, 0.3249, 0], ["Li", "2b", 0, 0.1476, 0.5], ["Mn", "2b", 0, 0.4897, 0.5], ["Rh", "2b", 0, 0.8118, 0.5], ["O", "4c", 0.2189, 0.6461, 0.7187], ["O", "4c", 0.2376, 0.3378, 0.7187], ["O", "4c", 0.2529, 0.4717, 0.2775]], "relaxed_in": "r²SCAN+U (U = 1.7 eV on Mn)", "starting_structure": "a calculated one from the Open Quantum Materials Database"}, "values": {"mean_charges_e": {"Li": 0.91, "Mn": 1.99, "Rh": 1.78, "O": -1.08}, "charges_of_unlike_sites_e": {"O1": -1.07, "O2": -1.06, "O3": -1.12}, "mean_basin_volumes_Å3": {"Li": 3.0, "Mn": 6.5, "Rh": 10.2, "O": 13.1}}, "ground_state": {"method": "r²SCAN+U", "program": "our DFT code", "energy_above_hull_meV_per_atom": 76, "magnetic_order": "ferrimagnetic"}, "notes_on_the_results": {"notes": ["The remaining notes are on the crystal's structure and ground state.", "The crystal has moments on Rh, which has no U, and in our tests on such compounds so narrow a gap in r²SCAN+U was typically a seventh of HSE06's.", "The ground state leaves out spin–orbit coupling, which is strong on Rh, and can change or remove the moments, and with them the order and any gap."]}, "run_times": {"this_property": ["Our DFT code, r²SCAN+U single point with Bader charges (11 atoms, 8×8×8 k-mesh, spin-polarised): 33 s on 16 vCPUs (AMD EPYC)."]}}